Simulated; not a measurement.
{"formula": "Sc4AuInC2", "space_group": "P-6m2", "property": "orbital make-up of the electronic states", "method": {"name": "r²SCAN, with Löwdin's projections of the states", "program": "our DFT code", "known_error": "In our tests on 61 crystals, our DFT code and VASP agreed within 0.05 eV on a centre and 1 point on a share nine times in ten, but another choice of orbitals often changes a share by 10 to 60% of itself, and typically moves a centre by 0.1 eV, or by 0.3 for an early metal's d and 0.7 for a metal's p."}, "notes": ["Our DFT code projects the states on free atoms' orbitals, made orthogonal by Löwdin's method, and our own script averages over energy, so counts and shares are approximate.", "A shell's centre is the mean energy of the middle 80% of its filled states, over all its element's atoms, and its marks are the means around their 10% and 90% points. Its count includes its share of the bonds, so a formally empty shell has one too.", "Energies are from the Fermi level, and states are counted down to −12 eV, or −17 for Sc 3d, In 5s, In 5p and C 2p. A shell may have gaps between its marks, so its centre is a mean and needn't be a level. Weight in a distant band can pull a mark far out, and the centre too.", "Densities of states are of both spins, and are converged to about 5%, except beside narrow peaks and in dips. Those at the Fermi level are averaged over about 0.1 eV, so beside a steep edge they take in its tail.", "The rest of the states lies in shells that aren't named, such as most elements' outer s, or in no orbital, as between the atoms. Most metals' empty p shells aren't projected on, so their neighbours' counts and shares take in part of that weight.", "The d shell of Sc is wide enough to take in part of the neighbours' states, so its weight in the filled states and at the Fermi level can be too high.", "These states are calculated without spin–orbit coupling, which would split Au 5d and In 5p."], "caution": "The crystal's structure or ground state is in some doubt; see the notes after the results.", "values": {"filled_shells": {"Sc 3d": {"electrons_per_atom": 1.7, "centre_eV": null, "lower_mark_eV": null, "upper_mark_eV": -0.3}, "Au 5d": {"electrons_per_atom": 9.7, "centre_eV": -4.93, "lower_mark_eV": -5.6, "upper_mark_eV": -3.7}, "In 5s": {"electrons_per_atom": 1.3, "centre_eV": -4.94, "lower_mark_eV": -7.4, "upper_mark_eV": -1.9}, "In 5p": {"electrons_per_atom": 2.4, "centre_eV": -1.9, "lower_mark_eV": null, "upper_mark_eV": -0.3}, "C 2p": {"electrons_per_atom": 3.5, "centre_eV": -2.17, "lower_mark_eV": -3.3, "upper_mark_eV": -1.4}}, "states_at_the_fermi_level_per_eV_per_atom": 0.38, "mean_states_per_eV_per_atom_in_ranges_from_the_fermi_level": {"−1.5 to 0 eV": 0.41, "−0.3 to 0 eV": 0.44, "0 to 0.3 eV": 0.38, "0 to 1.5 eV": 0.53}, "shares_at_the_fermi_level_percent": {"Sc 3d": 62, "In 5p": 12, "C 2p": 4, "In 5s": 2, "Au 5d": 1, "the rest": 19}, "states_at_the_fermi_level_per_eV_per_atom_of_its_element": {"Sc 3d": 0.47, "Au 5d": 0.033, "In 5s": 0.063, "In 5p": 0.36, "C 2p": 0.06}}, "structure": {"cell": {"a": 3.375, "c": 14.304}, "sites": [["Sc", "2g", 0, 0, 0.3213], ["Sc", "2h", "1/3", "2/3", 0.1517], ["Au", "1a", 0, 0, 0], ["In", "1d", "1/3", "2/3", 0.5], ["C", "2i", "2/3", "1/3", 0.2346]], "relaxed_in": "r²SCAN", "starting_structure": "a calculated one from the Open Quantum Materials Database"}, "ground_state": {"method": "r²SCAN", "program": "our DFT code", "energy_above_hull_meV_per_atom": 61, "magnetic_order": "ferromagnetic", "kind_of_order_is_decided_in_this_method": false}, "notes_on_the_results": {"notes": ["Part of Sc 3d lies far down, among the s bands, which pull its lower mark down to −7.2 eV, and can pull its centre too, which comes out at −2.27 eV, so neither is given as a value.", "Part of In 5p lies far down, among the s bands, which pull its lower mark down to −5.9 eV, so that isn't given as a value.", "Within 1.5 eV of the Fermi level the density of states, per eV and atom and averaged over about 0.1 eV, is highest (1.43) at the lower end of that range. Within 1.5 eV of the Fermi level it is lowest (0.18) at −1.20 eV.", "The remaining notes are on the crystal's structure and ground state.", "The magnetic order is undecided, since a rougher run with opposed spins, which are slight within the atomic spheres, ended near or below parallel spins and wasn't followed up. DFT often gives a metal weak moments that the real one lacks, so this one's may not be real."]}, "run_times": {"this_property": ["Our DFT code, r²SCAN single point with density of states (8 atoms, 432 k-points, 2,420-point k-mesh for the density of states, spin-polarised): 32 s on 16 vCPUs (AMD EPYC)."]}}